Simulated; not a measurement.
{"formula": "Hg2TcO2F4", "space_group": "C2/m", "property": "relaxed structure and formation energy", "method": {"name": "r²SCAN+rVV10", "program": "dft", "known_error": "On crystals of molecules or chains in our tests, it missed measured formation enthalpies by 0.07 eV per atom and volumes by 3% on average; but in 131 F-rich crystals, r²SCAN+rVV10, mostly without a U, made every volume smaller than the measured one, by 6% on average. Its competing phases and elements may have used any of our builds. Put on one zero, their energies agreed within 0.13 meV per atom in nine of ten, but about one magnetic run in fifty ended in another state."}, "notes": ["The values with spin–orbit coupling rest on a further run, with no atom moved and the spins started along c. All the others leave it out.", "The hull is built from a list of measured and predicted phases of these elements, in the same method. Most of those were relaxed by a learned potential and then loosely by DFT, which in a few left the potential's cell as it was.", "In our tests the cohesive energies of 22 transition metals missed by 0.4 eV per atom on average, and a compound carries its elements' errors in proportion.", "The density takes Tc's mass number as 98.", "Our list of phases has no other structure of this formula, so none was compared.", "Technetium has no stable isotope, so this crystal is radioactive.", "Its gap is called direct or indirect in the zone of the magnetic cell, which is twice as large as the crystal's primitive cell and folds its bands.", "Without a U, the gap in r²SCAN+rVV10 of a compound with moments on an open d shell can be several times too narrow.", "r²SCAN+rVV10 can choose the wrong magnetic order, or give one to a crystal that really has none."], "values": {"formation_energy_eV_per_atom": -1.615, "energy_above_hull_meV_per_atom": 66, "cohesive_energy_eV_per_atom": 3.55, "band_gap_eV": 1.25, "gap_is_direct": false, "least_direct_gap_eV": 1.41, "density_g_per_cm3": 7.47, "volume_Å3_per_atom": 14.99, "magnetic_order": "antiferromagnetic", "kind_of_order_is_decided_in_this_method": true, "net_moment_μB_per_formula_unit": 0.0, "formation_energy_with_spin_orbit_eV_per_atom": -1.608, "band_gap_with_spin_orbit_eV": 1.22, "dimensions_of_bonding": 1, "is_polar": false, "nearest_neighbours_Å": {"Tc–O": 1.76, "Tc–F": 1.92, "Hg–O": 2.13}, "neighbours": {"Hg": "1 O at 2.13 Å, 1 Hg at 2.53 Å and 2 F at 2.73 Å [HgOF₂, with angles of 59 and 73°; 2 more F at 2.98 Å]", "Tc": "2 O at 1.76 Å and 4 F at 1.92 Å [TcO₂F₄ octahedron]", "O": "1 Tc at 1.76 Å and 1 Hg at 2.13 Å (Tc–O–Hg 166°)", "F": "1 Tc at 1.92 Å and 1 Hg at 2.73 Å (Tc–F–Hg 100°)"}, "shortest_distances_of_other_pairs_Å": {"Hg–Tc": 3.61}, "lowest_mixture_of_other_formulas": [{"formula": "HgF2", "space_group": "Pnma", "share_of_atoms": 0.667, "formation_energy_eV_per_atom": -1.662, "structure_is_from": "the Materials Project"}, {"formula": "TcO2", "space_group": "Pbcn", "share_of_atoms": 0.333, "formation_energy_eV_per_atom": -1.719, "structure_is_by_analogy": true}], "energy_above_that_mixture_meV_per_atom": 66}, "structure": {"cell": {"a": 8.086, "b": 7.593, "c": 4.617, "beta": 107.86}, "sites": [["Hg", "4i", 0.3809, 0, 0.7466], ["Tc", "2a", 0, 0, 0], ["O", "4i", 0.1922, 0, 0.3091], ["F", "8j", 0.0981, 0.1766, 0.8039]], "relaxed_in": "r²SCAN+rVV10", "before_relaxation": {"source": "a calculated one from the Alexandria database", "space_group": "C2/m", "cell": {"a": 8.506, "b": 8.207, "c": 4.965, "beta": 111.84}, "sites": [["Hg", "4i", 0.3716, 0, 0.7582], ["Tc", "2a", 0, 0, 0], ["O", "4i", 0.188, 0, 0.3204], ["F", "8j", 0.0984, 0.1656, 0.8292]]}}, "notes_on_the_results": {"notes": ["DFT reaches this structure both by itself and after a learned potential has taken the relaxation's first steps. No distortion of lower symmetry was looked for, except any that an order of spins or orbitals brings, so the crystal may be unstable against one.", "Through its 1 O and 2 F, Hg shares an edge with 1 Tc, and a corner with 1 Tc. Through its 2 O and 4 F, Tc shares edges with 2 Hg, and corners with 2 Hg.", "The strongest bonds, judged by their lengths, form chains, and the shortest contact between those is Hg–F at 2.73 Å.", "The formation energy is relative to solid Hg, hcp Tc, O₂ molecules and F₂ molecules.", "The HgF₂ in the mixture lies 8 meV per atom below a measured form, which is in space group Fm-3m (COD 1010580)."]}, "run_times": {"relaxation_and_ground_state": ["The learned potential PET-MAD, first guess at the structure, which DFT may not use (9 atoms): 22 s on 4 vCPUs (Intel Xeon).", "r²SCAN+rVV10 single point, 13 runs: from 6 s (9 atoms, 45 k-points, light settings) to 21 s (9 atoms, 120 k-points, spin-polarised, light settings) on 4 vCPUs (Intel Xeon), summing to 2.8 min.", "r²SCAN+rVV10 single point, 6 runs (spin-polarised, light settings): from 5 s (18 atoms, 24 k-points) to 26 s (18 atoms, 60 k-points) on 16 vCPUs (Intel Xeon), summing to 58 s.", "r²SCAN+rVV10 relaxation, 8 runs (spin-polarised): from 5 s (9 atoms, 45 k-points, 2 steps) to 21 s (18 atoms, 36 k-points, 9 steps) on 16 vCPUs (Intel Xeon), summing to 2.0 min.", "r²SCAN+rVV10 single point with band energies, 4 runs (18 atoms, spin-polarised): from 11 s (24 k-points, bands at 14 k-points) to 1.8 min (144 k-points, bands at 66 k-points) on 16 vCPUs (Intel Xeon), summing to 2.6 min.", "r²SCAN+rVV10+SOC single point with band energies (18 atoms, 24 k-points, bands at 14 k-points): 29 s on 16 vCPUs (Intel Xeon).", "Together these used 1.8 vCPU-hours."]}}